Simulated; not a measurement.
{"formula": "TlI", "space_group": "Pm-3m", "property": "band gap", "method": {"name": "HSE06, without phonons or spin–orbit coupling, but for the values that name the coupling", "program": "dft", "known_error": "In our tests on ten halides of Tl or Pb, HSE06 without spin–orbit coupling missed the measured gap by 0.3 eV on average, either way."}, "notes": ["The change that spin–orbit coupling makes to the gap is from HSE06 made self-consistent with it.", "In our tests on five halides of Tl or Pb, HSE06's gap with the coupling was 0.4 to 1.0 eV narrower than the measured one.", "The remaining notes are on the crystal's structure and ground state.", "A real form can lie above another if it is made at high pressure or temperature. DFT can also misrank two forms, as r²SCAN puts rutile above anatase, and hcp Co above bcc."], "values": {"band_gap_eV": 2.21, "gap_type": "indirect", "valence_top_at": "X", "conduction_bottom_at": "R", "least_direct_gap_eV": 2.57, "least_direct_gap_at": "X", "band_gap_with_spin_orbit_eV": 1.27, "least_direct_gap_with_spin_orbit_eV": 2.2}, "measured": ["Measured on TlI (Cmcm): band gap 2.8 eV.", "Measured on TlI (Cmcm): band gap 2.87 eV (single crystal, 2 K, polarised reflectance).", "Measured on TlI (Cmcm): band gap 2.79 eV."], "structure": {"cell": {"a": 4.186}, "sites": [["Tl", "1a", 0, 0, 0], ["I", "1b", 0.5, 0.5, 0.5]], "relaxed_in": "r²SCAN+rVV10", "starting_structure": "a calculated one from the Materials Project"}, "ground_state": {"method": "r²SCAN+rVV10", "program": "dft", "energy_above_hull_meV_per_atom": 9, "band_gap_eV": 1.88, "band_gap_with_spin_orbit_eV": 0.98, "magnetic_order": "none"}, "notes_on_the_results": {"notes": ["The remaining notes are on the crystal's structure and ground state.", "The crystal lies 9 meV per atom above another structure of this formula, a measured one (COD 9008981) in space group Cmcm."]}, "run_times": {"this_property": ["HSE06 single point with band energies, 2 runs (2 atoms): 4 s (54 k-points, bands at 1 k-point) and 7 s (128 k-points, bands at 2 k-points) on 16 vCPUs.", "HSE06+SOC single point with band energies (2 atoms, 54 k-points, bands at 1 k-point): 19 s on 16 vCPUs (AMD EPYC).", "Together these used 8.0 vCPU-minutes."]}}